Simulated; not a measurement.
{"formula": "Co2Ga3", "space_group": "P-3m1", "property": "electric field gradients and quadrupole couplings", "method": {"name": "r²SCAN", "program": "dft", "known_error": "In our tests on 74 crystals, none a known magnet or with a U, 83 quadrupole couplings lay typically 10% from the measured ones, but small ones can be far off, and in four salts with nearly degenerate d orbitals Fe's Mössbauer splittings were mostly 1.6 to 3 times too large."}, "notes": ["The gradients are for atoms at rest. Vzz is the tensor's principal value of largest size. A coupling is the size of eQVzz/h, for the isotope's tabulated quadrupole moment Q (Stone, IAEA, INDC(NDS)-0833, 2021). A site's number counts its element's sites in the structure's order.", "The gradients are those of the magnetic state, whose order, uneven filling of the orbitals or slight distortion can give a site a gradient or an asymmetry that the structure's symmetry forbids. Where it makes a site's atoms differ, the largest is given. An NQR line leaves out the hyperfine field of that order, which would split it.", "The remaining notes are on the crystal's structure and ground state.", "r²SCAN puts the magnetic metals Cr, Fe and Co too low in energy beside many of their compounds, so one that has been made can seem unstable, most of all where that element is among its competing phases.", "r²SCAN can give a metal moments that are too large, or that the real one lacks, and can choose the wrong order."], "caution": "Some of these results are doubtful; see the notes after them.", "values": {"sites": {"Co": {"Vzz_1e21_V_per_m2": 0.43, "asymmetry": 0.0, "isotope": "59Co", "quadrupole_coupling_size_MHz": 4.34, "highest_NQR_line_MHz": 0.93}, "Ga1": {"Vzz_1e21_V_per_m2": 13.2, "asymmetry": 0.0, "Vzz_axis": "along c", "isotope": "69Ga", "quadrupole_coupling_size_MHz": 54.6, "highest_NQR_line_MHz": 27.3}, "Ga2": {"Vzz_1e21_V_per_m2": -8.31, "asymmetry": 0.0, "Vzz_axis": "along c (towards a neighbouring Co)", "isotope": "69Ga", "quadrupole_coupling_size_MHz": 34.4, "highest_NQR_line_MHz": 17.2}}}, "structure": {"cell": {"a": 4.003, "c": 4.856}, "sites": [["Co", "2d", "1/3", "2/3", 0.1361], ["Ga", "1a", 0, 0, 0], ["Ga", "2d", "1/3", "2/3", 0.6363]], "relaxed_in": "r²SCAN", "starting_structure": "a calculated one from the Alexandria database"}, "ground_state": {"method": "r²SCAN", "program": "dft", "energy_above_hull_meV_per_atom": 33, "magnetic_order": "ferromagnetic", "kind_of_order_is_decided_in_this_method": false}, "notes_on_the_results": {"notes": ["By Löwdin's projections, Ga1's p orbital along the axis of Vzz holds 0.58 electrons, and the two across it 0.84 each on average; Ga2's p orbital along the axis of Vzz holds 0.86 electrons, and the two across it 0.70 each on average. These counts move charge from anions to cations, so they compare only between sites with like neighbours, and to about 0.03 electron. In our tests such counts followed large changes of a gradient, but not always those of about 10%.", "At Co, a coarser mesh of k-points may change the gradient by up to a quarter, or by 0.04 × 10²¹ V/m² where it is small.", "The remaining notes are on the crystal's structure and ground state.", "The magnetic order is undecided, since the lowest states are too close to rank with confidence."]}, "run_times": {"this_property": ["r²SCAN single point with electric field gradients, 2 runs (5 atoms, spin-polarised): 21 s (3,159 k-points) and 43 s (6,174 k-points) on 16 vCPUs (AMD EPYC).", "r²SCAN single point (5 atoms, 1,470 k-points, spin-polarised): 33 s on 4 vCPUs (AMD EPYC).", "Together these used 19 vCPU-minutes."]}}